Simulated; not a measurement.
{"formula": "AgGaS2", "space_group": "I-42d", "property": "sound speeds, the Debye temperature, and rough estimates of the thermal conductivity", "method": {"name": "Christoffel's equation for sound, starting from the crystal as relaxed in AM05", "program": "VASP 6.6.1", "run_in": "AM05", "by_quantity": ["Debye temperature, longitudinal speed of sound, transverse speed of sound: AM05, from the elastic constants"], "in_general": "The elastic constants, from strained cells in the ground state's own method, give the speeds and the Debye temperature. Cahill's model gives the conductivity of a glass, and Slack's formula a rough one for the crystal, with no scattering calculated and the anharmonicity guessed from Poisson's ratio. In our test on 51 measured crystals, with r²SCAN's elastic constants, Slack's was typically off by a factor of 2.6, either way. The ground state's own program gives the stresses. Our own scripts fit the elastic constants to them, and apply the published formulas."}, "values": {"longitudinal_sound_speed_of_a_polycrystal_in_km/s": 4.58, "shear_sound_speed_of_a_polycrystal_in_km/s": 2.21, "Debye_mean_of_the_sound_speeds_in_km/s": 2.46, "highest_sound_speed_in_any_direction_in_km/s": 4.87, "lowest_sound_speed_in_any_direction_in_km/s": 1.74, "acoustic_impedance_of_a_polycrystal_in_MRayl": 21.7, "Debye_temperature_from_the_elastic_constants_in_K": 265, "least_lattice_thermal_conductivity_at_300_K_by_Cahill's_model_in_W/(m_K)": 0.61, "lattice_thermal_conductivity_at_300_K_by_Slack's_formula_in_W/(m_K)": 1.7}, "structure": {"cell": {"a": 5.666, "c": 10.535}, "sites": [["Ag", "4a", 0, 0, 0], ["Ga", "4b", 0, 0, 0.5], ["S", "8d", 0.2826, 0.25, 0.125]], "relaxed_in": "AM05", "starting_structure": "a measured one from the Crystallography Open Database"}, "notes_on_the_results": {"notes": ["Sound, from the elastic constants by VASP's AM05: in a polycrystal 4.58 km/s lengthwise and 2.21 in shear, from a bulk modulus of 68.5 GPa, a shear modulus of 23.2 GPa and a density of 4.75 g/cm³. Its acoustic impedance is 21.7 MRayl.", "The three waves' speeds in km/s are 4.37, 2.77 and 2.48 along a; 4.19, 2.48 and 2.48 along c. Over all directions they range from 1.74 to 4.87.", "Debye temperature: 265 K, from a mean speed of 2.46 km/s, which is over the single crystal's directions and weights the slowest waves most.", "Cahill's model gives 0.61 W/(m K) at 300 K for the conductivity that its lattice would have as a glass, which is roughly the least that it could have.", "Slack's formula gives 1.7 W/(m K) at 300 K, for 8 atoms in the primitive cell and a Grüneisen parameter of 2.12, which is only guessed from Poisson's ratio, 0.35. No scattering of phonons was calculated."]}, "run_times": {"this_calculation": ["The learned potential PET-OMat, finite-difference Hessian to precondition DFT's relaxation, 5 runs (8 atoms): 11 to 14 s each on 4 vCPUs (AMD EPYC), summing to 65 s.", "VASP, AM05 relaxation in a fixed cell for the elastic constants, 5 runs (8 atoms, 5×5×5 k-mesh): from 85 s (2 steps) to 3.7 min (4 steps) on 16 vCPUs, summing to 12 min.", "Together these used 3.2 vCPU-hours."]}}